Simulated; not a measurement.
{"formula": "MnNp2Cl8", "space_group": "C2/m", "property": "Bader charges", "method": {"name": "r²SCAN+U+rVV10 (U = 1.7 eV on Mn), with Bader's analysis of the density", "program": "our DFT code", "known_error": "In our tests on over 100 crystals, our DFT code's and VASP's mean charges of an element differed by 0.01 e in the median, and by about 0.3 e at most, in perchlorates, where our DFT code's match a calculation with all the electrons."}, "notes": ["Sites are numbered by element in the order of the structure's list, and are given only where an element's atoms differ by 0.05 e or more.", "A Bader charge is not an oxidation state: in a salt it's usually smaller, and in an alloy it also counts how the atoms share the space.", "Our own script averages the atoms' charges, and gives any maximum of the density on a bond between two like atoms of a non-metal or metalloid to those atoms.", "The values leave out spin–orbit coupling.", "The remaining notes are on the crystal's structure and ground state.", "A partly filled 5f shell has several states in r²SCAN, and a calculation can end in one that is up to 0.1 eV per atom above the lowest, with another gap and another ranking of the magnetic orders.", "The ground state's moments on neptunium are the spins alone, without the orbital moments that spin–orbit coupling brings. The real moments on neptunium, and their order, may be quite different, or they may vanish.", "r²SCAN puts the filled 5f levels of neptunium too high and the empty ones too low, so the real gap may be much wider than r²SCAN's, as it was by 1.5 to 2 eV in our tests of three dioxides.", "With spin–orbit coupling a gap in r²SCAN+U+rVV10 is usually too narrow, so it needn't be nearer the real one than the gap without.", "r²SCAN+U+rVV10 can choose the wrong magnetic order, or give one to a crystal that really has none."], "values": {"mean_charges_e": {"Mn": 1.46, "Np": 2.08, "Cl": -0.7}, "charges_of_unlike_sites_e": {"Cl1": -0.66, "Cl2": -0.72, "Cl3": -0.71, "Cl4": -0.72}, "mean_basin_volumes_Å3": {"Mn": 11.6, "Np": 20.0, "Cl": 28.5}}, "structure": {"cell": {"a": 19.769, "b": 3.931, "c": 7.253, "beta": 94.21}, "sites": [["Mn", "2a", 0, 0, 0], ["Np", "4i", 0.3442, 0, 0.6761], ["Cl", "4i", 0.104, 0, 0.5313], ["Cl", "4i", 0.1285, 0, 0.0301], ["Cl", "4i", 0.2611, 0, 0.312], ["Cl", "4i", 0.4899, 0, 0.7716]], "relaxed_in": "r²SCAN+U+rVV10 (U = 1.7 eV on Mn)", "starting_structure": "a calculated one from the Alexandria database"}, "ground_state": {"method": "r²SCAN+U+rVV10", "program": "our DFT code", "energy_above_hull_meV_per_atom": 48, "magnetic_order": "antiferromagnetic", "kind_of_order_is_decided_in_this_method": false}, "run_times": {"this_property": ["Our DFT code, r²SCAN+U+rVV10 single point with Bader charges (22 atoms, 80 k-points, spin-polarised): 55 s on 16 vCPUs (AMD EPYC)."]}}